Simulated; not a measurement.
{"molecule": "RhOCl", "what": "The cross section and rate for the ionisation of chlorooxorhodium by electrons, with its polarisability, in the gas", "formula": "ClORh", "about": "Each species is calculated as one molecule in vacuum, in its lowest form found. Molecules are chosen to fill series, and some have never been made.", "series": ["The ions of MOCl, in the gas", "The ions of Rh(O)X, in the gas", "The ions of RhOClₙ, in the gas"], "method": {"structure": "The lowest form found of the neutral, a triplet, from starts that the learned potential OrbMol-v2 proposed. It was relaxed in ωB97X-D3(BJ), in PySCF.", "cross_section": "The binary-encounter-Bethe (BEB) model of Kim and Rudd (Phys. Rev. A 50, 3954), a formula with no fitted constant, on the binding and kinetic energies of Hartree–Fock orbitals from PySCF 2.15.1. Those are in def2-TZVP. The level with the largest share (78%) of the orbital that ωB97X-D3(BJ)'s ion lacks is moved to ωB97M-V's vertical ionisation energy, as is any that lies above that, and the others keep Hartree–Fock's energies, which are often too deep. The rates depend strongly on those levels, so they're rougher than the peak. It's the total over all the ions that a collision gives, but leaves out excitation followed by autoionisation. Orbitals of like energies are listed together. Atoms beyond Ne have that basis uncontracted, and SBKJC core potentials, after Huo and Kim (Chem. Phys. Lett. 319, 576). Ionisation from those cores is left out.", "on_G₀W₀'s_levels": "The same sum, on ωB97X-D3(BJ)'s orbitals in that basis, with their binding energies from PySCF's G₀W₀ (density-fitted, by analytic continuation), and with no level moved. Each estimates a band of the photoelectron spectrum, without spin–orbit coupling, though beyond about 20 eV a real band often breaks up into satellites. Levels that DFT puts deeper than 40 eV only keep DFT's energies, and are marked so. A level's make-up is Löwdin's, in the free atoms' orbitals. Each spin has levels of its own, which only roughly stand for the ion's multiplets.", "dipole_and_polarisability": "ωB97M-V without its VV10 term, in PySCF, with all electrons in x2c-TZVPPall and diffuse functions. The polarisability is the electronic part alone, from the dipole in small static fields."}, "checks_against_measurements": ["On 1 measured peak cross section of a transition metal's compound, BEB on Hartree–Fock's levels is off by 0.30 Å² (2.0%), but that is too few to judge. BEB on G₀W₀'s levels is off by 9.7%.", "The rates, and the cross sections away from the peak, aren't checked.", "On 23 measured first photoelectron bands of transition metals' compounds (mostly closed shells), G₀W₀ is off by a mean of 0.25 eV (2.6%) and at most 0.7 eV, which passes the limit of 5% that was set beforehand. Their deeper levels aren't checked.", "On 16 measured polarisabilities (of hydrides, halides, three metallocenes and OsO4), ωB97M-V is off by a mean of 0.31 Å³ (3.6%), which passes the limit of 6% that was set beforehand, as do its trends. It had no case like this one, so this counts as unchecked."], "doubts": ["Some of these results are doubtful; see the notes after them."], "vertical_ionisation_energy_eV": {"ωB97M-V": 10.13, "PBE0-D3(BJ)": 10.02, "r²SCAN-D4": 9.81, "B2GP-PLYP-D3(BJ)": 10.42, "CCSD(T)": 10.05}, "Hartree–Fock_orbitals_[binding_eV,kinetic_eV,electrons]": [[11.2, 36.9, 2], [11.3, 44.7, 1], [11.4, 45.0, 1, "moved to the ionisation energy"], [11.8, 25.8, 1], [12.5, 36.7, 1], [13.5, 71.3, 1], [13.7, 49.2, 1], [13.8, 77.1, 2], [14.6, 62.0, 3], [14.7, 50.4, 1], [17.0, 68.0, 1], [17.9, 70.4, 1], [19.1, 64.9, 1], [20.0, 65.9, 1], [28.4, 15.9, 2], [32.8, 80.3, 1], [37.6, 86.6, 1], [65.9, 64.9, 3], [67.7, 65.2, 2], [69.1, 64.6, 1], [104.4, 43.2, 2], [561.5, 794.6, 2]], "BEB_cross_section_Å²": {"12 eV": 0.208, "15 eV": 1.13, "20 eV": 3.07, "30 eV": 5.83, "50 eV": 8.23, "70 eV": 8.88, "100 eV": 8.87, "200 eV": 7.39, "500 eV": 4.53, "1000 eV": 2.8}, "its_peak": {"eV": 83, "Å²": 8.96}, "BEB_rate_coefficient_for_Maxwellian_electrons_m³_per_s": {"kT = 2 eV": {"value": 1.6e-16, "with_the_methods'_highest_and_lowest_ionisation_energies": [1.6e-16, 1.7e-16]}, "kT = 3 eV": {"value": 1.5e-15, "with_the_methods'_highest_and_lowest_ionisation_energies": [1.5e-15, 1.6e-15]}, "kT = 5 eV": {"value": 1.1e-14, "with_the_methods'_highest_and_lowest_ionisation_energies": [1.1e-14, 1.1e-14]}, "kT = 10 eV": {"value": 5.8e-14, "with_the_methods'_highest_and_lowest_ionisation_energies": [5.8e-14, 5.9e-14]}}, "on_G₀W₀'s_levels": {"G₀W₀_levels_[binding_eV,kinetic_eV,electrons,make-up]": [[10.2, 61.7, 1, "44% Cl 3p, 37% Rh 4d"], [10.3, 56.6, 3, "49% Rh 4d, 32% Cl 3p"], [11.0, 48.9, 1, "52% Cl 3p, 39% Rh 4d"], [11.2, 69.5, 1, "62% Rh 4d, 21% O 2p"], [11.7, 33.2, 1, "76% Cl 3p"], [12.0, 48.8, 1, "52% Rh 4d, 42% Cl 3p"], [12.1, 48.2, 1, "48% Cl 3p, 35% Rh 4d"], [12.5, 46.0, 1, "45% Cl 3p, 35% Rh 4d"], [12.6, 51.3, 1, "53% Rh 4d, 39% Cl 3p"], [13.1, 45.4, 1, "51% Cl 3p, 29% Rh 4d"], [13.6, 57.8, 1, "50% O 2p, 44% Rh 4d"], [14.4, 52.5, 1, "40% Rh 4d, 35% O 2p"], [15.0, 68.4, 1, "53% O 2p, 32% Rh 4d"], [15.5, 66.0, 2, "52% O 2p, 43% Rh 4d"], [16.0, 65.8, 1, "45% O 2p, 42% Rh 4d"], [24.5, 16.2, 2, "92% Cl 3s"], [28.8, 83.3, 1, "84% O 2s"], [30.4, 85.7, 1, "86% O 2s"], [58.1, 65.6, 2, "100% Rh 4p", "DFT's"], [59.2, 65.2, 3, "99% Rh 4p", "DFT's"], [61.2, 65.0, 1, "97% Rh 4p", "DFT's"], [92.5, 43.9, 2, "99% Rh 4s", "DFT's"], [525.2, 793.9, 2, "100% O 1s", "DFT's"]], "BEB_cross_section_Å²": {"12 eV": 0.376, "15 eV": 1.68, "20 eV": 4.01, "30 eV": 7.11, "50 eV": 9.74, "70 eV": 10.4, "100 eV": 10.3, "200 eV": 8.53, "500 eV": 5.19, "1000 eV": 3.19}, "its_peak": {"eV": 80, "Å²": 10.5}, "BEB_rate_coefficient_for_Maxwellian_electrons_m³_per_s": {"kT = 2 eV": 2.5e-16, "kT = 3 eV": 2.1e-15, "kT = 5 eV": 1.4e-14, "kT = 10 eV": 7.3e-14}, "agreement": "Its first level, at 10.13 eV, is within 1% of ωB97M-V's vertical ionisation energy without its spin–orbit shift. Its peak is 17% above that on Hartree–Fock's levels, and its rate at kT = 3 eV is 41% above theirs."}, "in_ωB97M-V": {"dipole_moment_D": 2.52, "mean_polarisability_Å³": 7.87}, "atoms_in_ωB97X-D3(BJ)_Å": "Rh 0.000 0.000 0.000; O 1.201 -0.789 0.808; Cl -2.117 -0.523 -0.391", "notes_on_the_results": {"doubts": ["In ωB97M-V, RhOCl⁺ at the neutral's structure is a mixture of spins (⟨S²⟩ is 0.91, against 0.75 for a pure doublet), and no energy is corrected for that."]}, "run_times": ["ωB97X-D3(BJ) relaxations of a neutral species, with its vibrations, and its single points in four functionals and with spin–orbit coupling, and its ions at that structure, its Hartree–Fock orbitals and its dipole in small fields, in PySCF (3 atoms): 936 s on 4 vCPUs (AMD EPYC).", "ωB97X-D3(BJ) single points of a neutral and its cation, with the neutral's Hartree–Fock orbitals and G0W0 levels, in PySCF (3 atoms): 64 s on 4 vCPUs (AMD EPYC)."]}